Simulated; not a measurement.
{"material": "P4/nmm Ta₂Se(001) on Im-3m Ta(100)", "family": "joints between two conductors", "design": {"substrate": "Ta", "film": "Ta2Se", "fit": 1}, "method": "One abrupt interface between two stoichiometric slabs in vacuum, at 0 K, with the film strained to the substrate. Each crystal was relaxed beforehand in r²SCAN+rVV10 in VASP. The learned potential PET-MAD ranked its faces and endings, and with D3 chose the arrangement, and but for a ferromagnet set the film's thinning and inner displacements and each slab's far face, which DFT holds as they are. r²SCAN+rVV10 in our DFT code (PAW, 480 eV, dipole correction) relaxed up to 6 Å on each side of the interface, and the same atoms of each slab alone, for up to three pairs of endings. The values are those of the pair with the highest work of separation less what its two cuts cost in the potential.", "check_against_measurements": {"summary": "The works were compared with published values for 30 pairs. The 6 pairs of solid elements, whose values rest on estimated surface energies, were 0.27 J/m² off (root mean square), but the 24 of a metal on a carbide, nitride or boride, mostly measured as liquid drops and then raised by 28% (the median by which the solid metals' calculated surface energies exceed their liquids' measured surface tensions), were 1.3 J/m² too high on average, and their differences hardly beat predicting none (1.15 against 1.26 J/m²). The work functions of 41 faces, nearly all of elements, were 0.31 eV off, and 0.11 eV too low on average. Works between other compounds, and the distance, are unchecked. About a fifth of the library was added after this comparison: most of its magnets, ordered alloys and semimetals, every crystal of over 24 atoms, and those with Pr, Nd or a noble gas.", "properties": {"work of separation": {"bar": "missed, with an error in a change of 1.18 J/m², against a bar of 0.45 and 1.44 for predicting no change", "least_change_taken_as_resolved": "1.45 J/m²"}, "contact potential": {"bar": "missed, with an error in a change of 0.41 eV, against a bar of 0.30 and 0.82 for predicting no change", "least_change_taken_as_resolved": "0.45 eV"}}}, "warnings": ["Nothing tests whether the two crystals would react, or whether this interface could be grown. Other faces, endings or oxygen contents can give very different values."], "substrate": {"formula": "Ta", "space_group": "Im-3m", "lattice_lengths_A": [3.294, 3.294, 3.294], "face": "(100)", "cells_in_the_ending": 1, "outer_planes_before_relaxing": "Ta, Ta at 1.6 Å", "bare_work_function_eV": 4.01}, "film": {"formula": "Ta2Se", "space_group": "P4/nmm", "lattice_lengths_A": [3.366, 3.366, 9.98], "face": "(001)", "cells_in_the_ending": 1, "outer_planes_before_relaxing": "Se, Ta at 1.2 Å, Ta at 2.8 Å", "bare_work_function_eV": 3.7}, "fit": "1 cell of Ta₂Se(001) on 1 of Ta(100), with [010] along [001], in 10.9 Å² and 19 atoms; the film is strained by −2.1% and −2.1% in the plane and +2.5% along its normal", "values": {"work_of_separation_J_per_m2": 2.26, "shortest_distance_across_A": 2.59, "contact_potential_eV": -0.31}, "standard_errors": {}, "definitions": {"work_of_separation_J_per_m2": "The energy to part the interface into two relaxed slabs, with the film still strained.", "shortest_distance_across_A": "The shortest distance between an atom of the substrate and one of the film.", "contact_potential_eV": "The film's work function less the substrate's, on the bare faces that join."}, "search": ["the learned potential PET-MAD, with D3's dispersion, relaxed 32 placings, and has a work of separation of 2.70 J/m² for this one", "Ta₂Se ends, before relaxing and in one cell of its face, in Se, Ta at 1.2 Å, Ta at 2.8 Å"], "other_endings": [], "bonding": "shortest distance across 2.59 Å (Se–Ta, the film's atom first); contacts within 1.17 times their covalent radii and 0.7 Å of both atoms' shortest: Se–Ta 18.4 per nm² at 2.59 Å", "structure": {"cell_A": [[3.294, 0.0, 0.0], [0.0, 3.294, 0.0], [0.0, 0.0, 43.2]], "symbols": "Ta Ta Ta Ta Ta Ta Ta Se Ta Ta Ta Ta Se Se Ta Ta Ta Ta Se", "substrate_atoms": 7, "positions_from_the_learned_potential_A": [[3.29, 3.29, 7.0], [1.64, 1.64, 8.44], [3.29, 3.29, 10.1], [1.65, 1.65, 11.78], [0.0, 0.0, 13.42], [1.65, 1.66, 15.06], [0.01, 0.01, 16.67], [0.0, 1.67, 36.2], [1.65, 0.02, 34.95], [0.01, 1.67, 33.31], [1.65, 0.02, 31.77], [0.01, 1.67, 30.11], [1.65, 0.02, 28.85], [0.01, 1.67, 26.02], [1.65, 0.02, 24.76], [0.01, 1.67, 23.1], [1.65, 0.02, 21.56], [0.01, 1.66, 19.88], [1.65, 0.02, 18.68]], "relaxed_positions_A": [[3.29, 3.29, 7.0], [1.64, 1.64, 8.44], [3.29, 3.29, 10.1], [1.65, 1.65, 11.78], [0.0, 0.0, 13.44], [1.65, 1.65, 15.06], [0.0, 0.0, 16.74], [-0.0, 1.65, 36.27], [1.65, 0.0, 35.02], [0.0, 1.65, 33.38], [1.65, 0.01, 31.84], [0.0, 1.65, 30.17], [1.65, 0.01, 28.91], [0.0, 1.65, 26.09], [1.65, 0.01, 24.82], [0.0, 1.65, 23.16], [1.65, 0.0, 21.6], [0.0, 1.65, 19.91], [1.65, 0.0, 18.74]], "largest_force_eV_per_A": 0.072}, "run_times": ["structure search with the learned potential PET-MAD and D3 (19 atoms): 48 s on 16 vCPUs (Intel Xeon).", "r²SCAN+rVV10 relaxation of a slab in our DFT code, 3 runs (7 to 19 atoms): 15 to 69 s each on 16 vCPUs (AMD EPYC).", "r²SCAN+rVV10 single point of a slab in our DFT code, 3 runs (7 to 19 atoms): 6 to 23 s each on 16 vCPUs (AMD EPYC)."]}